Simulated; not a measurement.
{"formula": "Mg3BN3", "space_group": "P6_3/m", "property": "effective masses", "method": {"name": "r²SCAN without spin–orbit coupling or phonons, as the bare bands' conductivity masses, averaged over each edge's carriers at 300 K", "program": "The DFT code and BoltzTraP2 26.3.1", "known_error": "In our tests against HSE06 with spin–orbit coupling, r²SCAN's mean masses were 8% off for the electrons of 12 semiconductors and 13% off for the holes of nine, which were mostly too light."}, "notes": ["A carrier's mass is the harmonic mean over directions.", "The distance to the next band is the least at one k-point, among the states within 0.1 eV of the edge.", "Coordinates of k are in the reciprocal axes of the conventional cell.", "The remaining notes are on the crystal's structure and ground state.", "The gap in r²SCAN is typically 20 to 30% too narrow, by our tests."], "structure": {"cell": {"a": 6.036, "c": 4.474}, "sites": [["Mg", "6h", 0.3537, 0.0777, 0.25], ["B", "2c", "1/3", "2/3", 0.25], ["N", "6h", 0.0981, 0.6915, 0.25]], "relaxed_in": "r²SCAN", "starting_structure": "a calculated one from the Alexandria database"}, "values": {"electron_mass_mₑ": 0.34, "electron_masses_by_direction_mₑ": {"in the ab plane": 0.31, "along c": 0.4}, "electron_density_of_states_mass_mₑ": 0.33, "effective_density_of_conduction_states_at_300_K_per_cm3": 4.8e+18, "conduction_bottom_at": "Γ", "distance_to_the_next_conduction_band_eV": 1.43, "hole_mass_mₑ": 2.2, "hole_masses_by_direction_mₑ": {"in the ab plane": 2.3, "along c": 2.0}, "hole_density_of_states_mass_mₑ": 5.4, "effective_density_of_valence_states_at_300_K_per_cm3": 3.1e+20, "valence_top_at": "near k = (0.33, 0.33, 0.33)", "distance_to_the_next_valence_band_eV": 0.09}, "ground_state": {"method": "r²SCAN", "program": "dft", "energy_above_hull_meV_per_atom": 40, "magnetic_order": "none"}, "notes_on_the_results": {"notes": ["The remaining notes are on the crystal's structure and ground state.", "Another structure of this formula, a measured one (COD 1511235) in space group P6_3/mmc, lies 24 meV per atom below the crystal."]}, "run_times": {"this_property": ["r²SCAN single point with band energies, 2 runs (14 atoms, 80 k-points): 4 s (bands at 1 k-point) and 6 s (bands at 45 k-points) on 4 vCPUs (AMD EPYC).", "r²SCAN single point with band energies, 5 runs (14 atoms, 80 k-points): from 5 s (bands at 191 k-points) to 7 s (bands at 283 k-points) on 16 vCPUs (AMD EPYC), summing to 30 s.", "BoltzTraP2, band interpolation and Boltzmann transport (14 atoms, 5 bands, 725 irreducible k-points): 53 s on 4 vCPUs (AMD EPYC).", "Together these used 12 vCPU-minutes."]}}